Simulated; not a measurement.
{"material": "amorphous In₇₈Sn₂₂ oxide", "nominal_atomic_percent": {"In": 29.89, "O": 61.69, "Sn": 8.43}, "how_its_cells_were_made": "The learned potential PET-MAD-S 1.6 cooled 6 melts of about 100 atoms (starting temperature 3500 to 4200 K) at 78 to 240 K/ps, with its pressure corrected to DFT's, to 45% of their starting temperature, and then to 300 K in a few ps. VASP, in r²SCAN+rVV10 without spin, then relaxed each glass's atoms and volume at 0 K. Springs kept the hot anions from pairing. So fast a quench leaves more disorder than a real glass has, and the composition may really crystallise or unmix.", "cell": "Number 6 of 6. One cell's values scatter about the glass's.", "atoms_in_the_cell": {"In": 30, "O": 63, "Sn": 9}, "structure": {"method": "A learned potential's quench, last relaxed in r²SCAN+rVV10 by our DFT code.", "cubic_cell_side_angstrom": 11.032, "positions_angstrom": {"In": [[8.1, 5.93, 0.85], [1.81, 10.39, 4.79], [6.55, 9.46, 9.49], [2.39, 6.69, 8.65], [7.83, 6.69, 4.29], [6.34, 0.39, 5.17], [0.1, 4.35, 8.82], [2.56, 5.27, 5.44], [8.48, 4.01, 6.1], [6.31, 8.61, 1.97], [10.84, 5.25, 3.35], [7.72, 0.45, 0.91], [1.71, 1.62, 9.66], [4.84, 5.59, 2.4], [4.26, 11.03, 2.45], [7.95, 3.37, 9.43], [8.48, 6.59, 8.76], [4.82, 8.49, 4.9], [5.21, 3.38, 5.22], [5.61, 6.41, 6.99], [10.35, 2.79, 0.92], [1.9, 7.83, 2.72], [8.47, 9.18, 6.33], [4.69, 3.39, 8.16], [5.07, 2.85, 0.54], [1.98, 2.59, 3.08], [10.89, 7.08, 6.03], [4.23, 0.28, 7.64], [1.49, 2.25, 6.29], [9.75, 8.81, 2.64]], "O": [[5.68, 7.15, 3.51], [3.04, 0.97, 3.89], [9.36, 7.02, 10.57], [0.28, 0.79, 5.22], [7.33, 9.55, 0.33], [8.45, 2.24, 1.59], [8.85, 10.76, 2.69], [3.26, 3.53, 6.51], [7.2, 5.32, 10.0], [2.87, 6.16, 1.96], [3.78, 7.72, 9.86], [4.25, 4.88, 0.07], [9.61, 5.57, 5.09], [4.28, 5.52, 8.49], [1.14, 8.8, 6.17], [4.48, 9.28, 1.26], [0.83, 8.16, 8.99], [1.23, 6.07, 10.42], [9.09, 2.75, 4.39], [6.25, 4.43, 6.94], [0.74, 4.08, 1.86], [3.83, 6.94, 6.09], [1.78, 8.75, 0.7], [9.22, 4.83, 7.91], [9.02, 4.77, 2.31], [1.15, 5.67, 7.3], [8.42, 0.11, 5.5], [1.16, 3.67, 4.69], [3.18, 3.06, 1.46], [0.64, 9.76, 3.06], [6.28, 2.11, 3.93], [5.69, 1.01, 1.25], [5.88, 10.05, 3.57], [6.06, 6.82, 0.83], [6.87, 7.71, 5.89], [6.3, 4.19, 1.75], [3.15, 9.11, 3.8], [5.1, 10.04, 6.24], [10.31, 9.51, 0.6], [5.98, 2.88, 9.72], [8.38, 1.22, 10.01], [1.67, 3.65, 10.08], [1.19, 6.53, 4.39], [2.25, 0.19, 6.8], [11.0, 7.09, 1.97], [7.09, 4.69, 4.51], [1.99, 10.52, 9.43], [3.99, 4.51, 4.02], [6.44, 7.47, 8.76], [9.47, 7.74, 7.42], [0.16, 1.41, 2.52], [10.22, 10.47, 7.67], [4.73, 10.31, 9.42], [3.57, 1.82, 8.89], [0.14, 1.15, 10.91], [9.71, 3.98, 10.4], [2.67, 0.21, 0.9], [0.38, 2.37, 8.03], [5.4, 1.74, 6.59], [8.13, 7.51, 2.36], [7.52, 10.3, 7.91], [8.26, 2.42, 7.48], [9.45, 8.27, 4.68]], "Sn": [[8.88, 0.72, 8.17], [0.15, 7.75, 10.95], [5.28, 6.29, 10.12], [7.63, 3.37, 3.03], [2.26, 4.75, 0.61], [0.72, 10.8, 1.25], [1.01, 9.82, 7.85], [9.74, 0.89, 4.05], [3.34, 9.58, 10.71]]}}, "density": {"method": "The volume that VASP's r²SCAN+rVV10 gave after the learned potential's quench.", "known_error": "It was 4% from the measured density (root mean square) in 45 oxide glasses and dense films.", "g_per_cm3": 6.83}, "thermal_conductivity": {"method": "Calculated by the harmonic theory of Allen and Feldman, in r²SCAN+rVV10 without spin, by our plane-wave PAW DFT code. That relaxed the cell's atoms again at its volume, to 0.003 eV/Å, and found its force constants by perturbation theory, at 500 eV and Γ. They were interpolated to 4×4×4 wavevectors, with the long-ranged forces of the Born charges. A mode's diffusivity sums its couplings to the others by the heat flux, and we gave that sum's delta function a Gaussian's standard deviation of 0.99 meV, which is four spacings of the lower half of the modes. The modes have Bose–Einstein statistics, and the structure is frozen at every temperature. Anharmonicity, the long free paths of sound waves, any electrons' heat and a film's interfaces are left out.", "known_error": "It usually reads low, and it failed its check on films. For about 55 bulk oxide glasses at room temperature, it gave a median 0.8 of the measured value, and 0.65 to 1.1 for eight in ten. About a quarter of those were measured as diffusivities, which we multiplied by our own heat capacities. For 19 oxide and nitride films the median was 0.8 too, but that range was 0.5 to 1.6, and it predicted the changes between one laboratory's films no better than assuming none. In–Zn and In–Ga–Zn oxides read 0.45 to 0.75, and no oxide of Hf or Zr could be checked. Other temperatures are nearly unchecked, and the cold values can be much lower still, as Si₃N₄'s was at 100 K.", "at_300_k_w_per_m_k": 0.801, "along_x_y_and_z_at_300_k_w_per_m_k": [0.749, 0.849, 0.806], "by_temperature_w_per_m_k": {"100 K": 0.459, "150 K": 0.599, "200 K": 0.693, "250 K": 0.757, "300 K": 0.801, "400 K": 0.854, "500 K": 0.883, "600 K": 0.899}}, "dielectric_response": {"method": "Perturbation theory in r²SCAN+rVV10 by our DFT code, on a shifted 2×2×2 mesh, with the ions' part from the harmonic modes at Γ. One soft mode can dominate that part in a cell.", "known_error": "These weren't themselves checked against measurements. In 356 oxide cells both constants were a median 2% above those of a method in VASP, whose static constant erred by about 25% against measured oxides. That one was 1.6 to 1.8 times too high for five of nine films with much La or Zr, and only 0.4 to 0.6 of the four highest measured constants, those of Nb₂O₅, SrTa₂O₆, LaLuO₃ and a bismuth borate.", "electronic_dielectric_constant": 4.42, "static_dielectric_constant": 15.8, "mean_born_charges_e": {"In": 3.28, "O": -2.14, "Sn": 4.02}}, "notes_on_the_results": {"remarks": ["2 of the 6 melts showed Bragg peaks at first, and ended amorphous only when cooled again, faster."]}, "run_times": ["r²SCAN+rVV10 relaxation, perturbation theory with a field and Allen–Feldman sums in our DFT code (102 atoms): 754 s on 16 vCPUs (AMD EPYC)."]}